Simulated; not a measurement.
{"formula": "Cs2AcUS4", "space_group": "P2/m", "property": "Bader charges", "method": {"name": "r²SCAN+rVV10, with Bader's analysis of the density", "program": "our DFT code", "known_error": "In our tests on over 100 crystals, our DFT code's and VASP's mean charges of an element differed by 0.01 e in the median, and by about 0.3 e at most, in perchlorates, where our DFT code's match a calculation with all the electrons."}, "notes": ["A Bader charge is not an oxidation state: in a salt it's usually smaller, and in an alloy it also counts how the atoms share the space.", "Our own script averages the atoms' charges, and gives any maximum of the density on a bond between two like atoms of a non-metal or metalloid to those atoms.", "The values leave out spin–orbit coupling.", "The remaining notes are on the crystal's structure and ground state.", "A partly filled 5f shell has several states in r²SCAN, and a calculation can end in one that is up to 0.1 eV per atom above the lowest, with another gap and another ranking of the magnetic orders.", "The ground state's moments on uranium are the spins alone, without the orbital moments that spin–orbit coupling brings. The real moments on uranium, and their order, may be quite different, or they may vanish.", "r²SCAN puts the filled 5f levels of uranium too high and the empty ones too low, so the real gap may be much wider than r²SCAN's.", "r²SCAN+rVV10 can choose the wrong magnetic order, or give one to a crystal that really has none."], "caution": "The crystal's structure or ground state is in some doubt; see the notes after the results.", "structure": {"cell": {"a": 7.493, "b": 4.321, "c": 8.427, "beta": 107.23}, "sites": [["Cs", "1a", 0, 0, 0], ["Cs", "1e", 0.5, 0.5, 0], ["Ac", "1f", 0, 0.5, 0.5], ["U", "1g", 0.5, 0, 0.5], ["S", "2m", 0.2439, 0, 0.6933], ["S", "2n", 0.2834, 0.5, 0.3128]], "relaxed_in": "r²SCAN+rVV10", "starting_structure": "a calculated one from the Alexandria database"}, "values": {"mean_charges_e": {"Cs": 0.78, "Ac": 2.04, "U": 1.95, "S": -1.39}, "mean_basin_volumes_Å3": {"Cs": 37.9, "Ac": 25.1, "U": 22.5, "S": 34.3}}, "ground_state": {"method": "r²SCAN+rVV10", "program": "our DFT code", "energy_above_hull_meV_per_atom": 14, "magnetic_order": "ferromagnetic", "kind_of_order_is_decided_in_this_method": false}, "notes_on_the_results": {"notes": ["The remaining notes are on the crystal's structure and ground state.", "The magnetic order is undecided, since the lowest states are too close to rank with confidence."]}, "run_times": {"this_property": ["Our DFT code, r²SCAN+rVV10 single point with Bader charges (8 atoms, 384 k-points, spin-polarised): 5.1 min on 16 vCPUs (Intel Xeon)."]}}